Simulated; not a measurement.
{"formula": "Cs4Sn3Br10", "space_group": "I4/mmm", "property": "relaxed structure and formation energy", "method": {"name": "r²SCAN+rVV10", "program": "dft"}, "notes": ["A learned potential took the relaxation's first steps, and DFT finished it. No distortion of lower symmetry was looked for, except any that an order of spins or orbitals brings, so the crystal may be unstable against one.", "The values with spin–orbit coupling rest on a further run, with no atom moved. All the others leave it out.", "The hull is built from a list of measured and predicted phases of these elements, in the same method. Most of those were relaxed by a learned potential and then loosely by DFT, which in a few left the potential's cell as it was.", "A label such as Cs1 counts that element's sites, in the structure's order.", "The formation energy is relative to bcc Cs, grey Sn and solid Br₂.", "Our list of phases has no other structure of this formula, so none was compared.", "With spin–orbit coupling a gap in r²SCAN+rVV10 is usually too narrow, so it needn't be nearer the real one than the gap without."], "caution": "Some of these results are doubtful; see the notes after them.", "values": {"formation_energy_eV_per_atom": -1.432, "energy_above_hull_meV_per_atom": 7, "cohesive_energy_eV_per_atom": 3.1, "band_gap_eV": 0.87, "gap_is_direct": true, "least_direct_gap_eV": 0.87, "density_g_per_cm3": 4.13, "volume_Å3_per_atom": 39.91, "magnetic_order": "none", "formation_energy_with_spin_orbit_eV_per_atom": -1.425, "band_gap_with_spin_orbit_eV": 0.64, "least_direct_gap_with_spin_orbit_eV": 0.64, "dimensions_of_bonding": 3, "is_polar": false, "nearest_neighbours_Å": {"Sn–Br": 2.88, "Cs–Br": 3.55}, "neighbours": {"Cs1": "9 Br (1 at 3.55, 4 at 3.77 and 4 at 4.12 Å)", "Cs2": "12 Br (4 at 4.01, 4 at 4.08 and 4 at 4.10 Å) [CsBr₁₂ cuboctahedron]", "Sn1 and Sn2": "6 Br at 2.88 to 2.95 Å [SnBr₆ octahedron]", "Br1, Br2 and Br4": "2 Sn at 2.88 to 2.95 Å (174 to 180° apart) and 4 Cs at 3.77 to 4.10 Å", "Br3": "1 Sn at 2.88 Å and 5 Cs (1 at 3.55 and 4 at 4.12 Å)"}, "lowest_mixture_of_other_formulas": [{"formula": "CsSn2Br5", "space_group": "I4/mcm", "share_of_atoms": 0.538, "formation_energy_eV_per_atom": -1.18, "structure_is_from": "the Materials Project"}, {"formula": "Cs4SnBr6", "space_group": "R-3c", "share_of_atoms": 0.462, "formation_energy_eV_per_atom": -1.741, "structure_is_by_analogy": true}], "energy_above_that_mixture_meV_per_atom": 7}, "structure": {"cell": {"a": 5.769, "c": 40.776}, "sites": [["Cs", "4e", 0, 0, 0.3008], ["Cs", "4e", 0, 0, 0.4317], ["Sn", "2a", 0, 0, 0], ["Sn", "4e", 0, 0, 0.1432], ["Br", "4c", 0, 0.5, 0], ["Br", "4e", 0, 0, 0.0709], ["Br", "4e", 0, 0, 0.2138], ["Br", "8g", 0, 0.5, 0.1396]], "relaxed_in": "r²SCAN+rVV10", "before_relaxation": {"source": "a calculated one from the Alexandria database", "space_group": "I4/mmm", "cell": {"a": 5.897, "c": 41.655}, "sites": [["Cs", "4e", 0, 0, 0.3], ["Cs", "4e", 0, 0, 0.4324], ["Sn", "2a", 0, 0, 0], ["Sn", "4e", 0, 0, 0.1433], ["Br", "4c", 0, 0.5, 0], ["Br", "4e", 0, 0, 0.0706], ["Br", "4e", 0, 0, 0.2129], ["Br", "8g", 0, 0.5, 0.1409]]}}, "notes_on_the_results": {"notes": ["Through its 6 Br, Sn1 shares corners with 6 Sn (Sn–Br–Sn 180°). Through its 6 Br, Sn2 shares corners with 5 Sn (Sn–Br–Sn 174 to 180°). That count leaves out Cs.", "The relaxed crystal is itself among the listed phases, one from Alexandria.", "No moments survive from a start with parallel spins.", "The band gap is direct, at the zone-boundary point k = (0.5, 0.5, 0). Here k is in the reciprocal axes of the conventional cell.", "At its size, the gap in r²SCAN+rVV10 is typically 20 to 40% too narrow, by our tests, and can be under half the real one."], "on_the_method": {"known_error": "On compounds with a large volume per atom in our tests, it missed measured formation enthalpies by 0.06 eV per atom and volumes by 1.7% on average. Its competing phases and elements may have used any of our builds. Put on one zero, their energies agreed within 0.13 meV per atom in nine of ten, but about one magnetic run in fifty ended in another state."}}, "run_times": {"relaxation_and_ground_state": ["The learned potential PET-MAD, first guess at the structure, which DFT may not use (17 atoms): 15 s on 4 vCPUs (Intel Xeon).", "r²SCAN+rVV10 single point, 2 runs (17 atoms, 25 k-points): 14 s and 24 s (spin-polarised) on 4 vCPUs (Intel Xeon).", "r²SCAN+rVV10 relaxation, 2 runs (17 atoms): 10 s (25 k-points, 7 steps) and 12 s (81 k-points, 3 steps) on 16 vCPUs.", "r²SCAN+rVV10 single point with band energies, 2 runs (17 atoms, 25 k-points): 14 s (bands at 35 k-points) and 17 s (bands at 19 k-points) on 16 vCPUs (Intel Xeon).", "r²SCAN+rVV10+SOC single point with band energies, 2 runs (17 atoms, 25 k-points): 11 s (bands at 7 k-points) and 37 s (with a search for the band edges over many further k-points) on 16 vCPUs (Intel Xeon).", "Together these used 30 vCPU-minutes."]}}